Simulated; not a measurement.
{"formula": "K3Nb3Si2O13", "space_group": "P-62c", "property": "electric field gradients and quadrupole couplings", "method": {"name": "r²SCAN", "program": "dft", "known_error": "In our tests on 74 crystals, 83 quadrupole couplings of various elements lay typically 10% from the measured ones, and within 25% four times in five, though small ones can be far off."}, "notes": ["The gradients are for atoms at rest. Vzz is the tensor's principal value of largest size. A coupling is the size of eQVzz/h, for the isotope's tabulated quadrupole moment Q (Stone, IAEA, INDC(NDS)-0833, 2021). A site's number counts its element's sites in the structure's order.", "The remaining notes are on the crystal's structure and ground state.", "A real form can lie above another if it is made at high pressure or temperature. DFT can also misrank two forms, as r²SCAN puts rutile above anatase, and hcp Co above bcc.", "The gap in r²SCAN is typically 20 to 30% too narrow, by our tests."], "structure": {"cell": {"a": 9.117, "c": 7.828}, "sites": [["K", "6h", 0.4143, 0.0284, 0.25], ["Nb", "6g", 0.7622, 0, 0], ["Si", "4f", "1/3", "2/3", 0.0427], ["O", "2c", "1/3", "2/3", 0.25], ["O", "6g", 0.1758, 0, 0], ["O", "6h", 0.0148, 0.7544, 0.25], ["O", "12i", 0.1809, 0.6937, 0.5221]], "relaxed_in": "r²SCAN", "starting_structure": "a measured one from the Crystallography Open Database"}, "values": {"sites": {"K": {"Vzz_1e21_V_per_m2": -1.19, "asymmetry": 0.23, "isotope": "39K", "quadrupole_coupling_size_MHz": 1.73, "highest_NQR_line_MHz": 0.872}, "Nb": {"Vzz_1e21_V_per_m2": -5.34, "asymmetry": 0.2, "Vzz_axis": "towards a neighbouring O", "isotope": "93Nb", "quadrupole_coupling_size_MHz": 41.3, "highest_NQR_line_MHz": 6.86}, "Si": {"Vzz_1e21_V_per_m2": 2.11, "asymmetry": 0.0}, "O1": {"Vzz_1e21_V_per_m2": 8.92, "asymmetry": 0.0, "isotope": "17O", "quadrupole_coupling_size_MHz": 5.52, "highest_NQR_line_MHz": 1.66}, "O2": {"Vzz_1e21_V_per_m2": 1.46, "asymmetry": 0.8, "isotope": "17O", "quadrupole_coupling_size_MHz": 0.906, "highest_NQR_line_MHz": 0.248}, "O3": {"Vzz_1e21_V_per_m2": -1.73, "asymmetry": 0.36, "isotope": "17O", "quadrupole_coupling_size_MHz": 1.07, "highest_NQR_line_MHz": 0.314}, "O4": {"Vzz_1e21_V_per_m2": 5.5, "asymmetry": 0.3, "isotope": "17O", "quadrupole_coupling_size_MHz": 3.4, "highest_NQR_line_MHz": 1.0}}}, "ground_state": {"method": "r²SCAN", "program": "dft", "energy_above_hull_meV_per_atom": 7, "magnetic_order": "none"}, "notes_on_the_results": {"notes": ["By Löwdin's projections, Nb's d orbitals hold 2.99 electrons, and dxy + dx²−y² − (dxz + dyz)/2 − dz² is −0.06, with z along the axis of Vzz. These counts move charge from anions to cations, so they compare only between sites with like neighbours, and to about 0.03 electron. A positive imbalance makes Vzz more positive, but uneven p orbitals, which aren't counted, often outweigh it.", "The remaining notes are on the crystal's structure and ground state.", "The crystal lies 7 meV per atom above another structure of this formula, one built by analogy with a form of K₃U₃Si₂O₁₃, in space group P31c."]}, "run_times": {"this_property": ["r²SCAN single point with electric field gradients (42 atoms, 80 k-points): 15 s on 16 vCPUs (AMD EPYC).", "r²SCAN single point (42 atoms, 80 k-points): 23 s on 16 vCPUs (AMD EPYC).", "Together these used 10 vCPU-minutes."]}}